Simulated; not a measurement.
{"material": "amorphous C₈₆H₁₄ at 2.292 g/cm³", "nominal_atomic_percent": {"C": 86.0, "H": 14.0}, "how_its_cells_were_made": "Learned potentials (NEPs) cooled 6 melts of about 114 atoms (starting temperature 4000 K) at 140 to 560 K/ps, at the stated density. Of several coolings of each, the amorphous one of lowest energy was annealed by the learned potential PET-MAD. The amorphous ones were 4 from NEP89. VASP, in r²SCAN+rVV10 without spin, then relaxed each glass's atoms at 0 K. Springs hindered gas molecules from forming while it was hot. The density is an input. So fast a quench leaves far more dangling bonds than a real film has, and the composition may really crystallise or unmix.", "cells": 4, "density": {"method": "It's an input.", "g_per_cm3": 2.29}, "pressure": {"method": "The static pressure at that density, in r²SCAN+rVV10 by our DFT code.", "known_error": "It was within 1.5 GPa of VASP's in 19 films. It depends on the quench, and isn't a prediction of a deposited film's stress.", "gpa": 3.7}, "thermal_conductivity": {"method": "Calculated by the harmonic theory of Allen and Feldman, in r²SCAN+rVV10 without spin, by our plane-wave PAW DFT code. That relaxed each cell's atoms again at its volume, to 0.003 eV/Å, and found its force constants by perturbation theory, at 500 eV and the k-point (¼, ¼, ¼). They were interpolated to 4×4×4 wavevectors. The long-ranged forces of the Born charges are left out in every cell, where the filled and empty levels at that k-point, which may be a defect's, lie within 0.5 eV, and the levels there are smeared by 0.05 eV. A mode's diffusivity sums its couplings to the others by the heat flux, and we gave that sum's delta function a Gaussian's standard deviation of 2.6 to 2.7 meV, which is four spacings of the lower half of the modes. The modes have Bose–Einstein statistics, and the structure is frozen at every temperature. Anharmonicity, the long free paths of sound waves, any electrons' heat and a film's interfaces are left out.", "known_error": "It failed its check, and can read far too low. For 17 films of silicon nitride, silicon and carbon at room temperature, it gave a median 0.7 of the measured value, and 0.4 to 1.0 for eight in ten. It told them apart no better than one constant does. Hydrogenated silicon came out at a third of the measured value, and a bulk diamond-like carbon at under a tenth. Three carbon films read 0.8 to 1.5 at room temperature, and 0.4 to 0.9 at 100 K.", "numerical_tests": "In tests on ten networks' cells, more k-points moved the value at 300 K by 1% or less, and the Born charges' forces by up to 3%. Twice the atoms raised silicon's by 11%. VASP's force constants, with our own sum, agreed within about 1% in one cell.", "cautions": ["Some of these results are doubtful; see the notes after them."], "at_300_k_w_per_m_k": 1.62, "its_standard_error_over_the_cells": 0.04, "by_cell_at_300_k_w_per_m_k": {"1": 1.6, "2": 1.73, "3": 1.54, "4": 1.61}, "thermal_diffusivity_at_300_k_mm2_per_s": 0.888, "by_temperature_w_per_m_k": {"100 K": 0.432, "150 K": 0.764, "200 K": 1.09, "250 K": 1.37, "300 K": 1.62, "400 K": 1.99, "500 K": 2.24, "600 K": 2.41}, "notes_on_the_results": {"cautions": ["In every cell, halving or doubling the Gaussian changes the value at 100 K by 15 to 27%."]}}, "minimum_thermal_conductivity": {"method": "Cahill and Pohl's formula, for comparison, with the speeds of sound from Voigt's averages of VASP's r²SCAN+rVV10 elastic constants. For those a learned potential proposed how the ions follow a strain.", "known_error": "For 17 films, the value at 300 K was a median 0.75 of the measured one, and 0.55 to 1.5 for eight in ten. It told them apart no better than one constant does.", "longitudinal_and_transverse_speeds_km_per_s": [12.0, 6.84], "at_300_k_w_per_m_k": 1.9, "at_high_temperature_w_per_m_k": 3.7}, "thermodynamics": {"method": "Our harmonic sums over the same r²SCAN+rVV10 modes of our DFT code, at constant volume.", "known_error": "They weren't checked against measurements. They leave out anharmonicity, expansion, the glass transition and the configurational entropy.", "heat_capacity_j_per_g_k": {"100 K": 0.129, "150 K": 0.277, "200 K": 0.446, "250 K": 0.623, "300 K": 0.796, "400 K": 1.11, "500 K": 1.36, "600 K": 1.55}, "vibrational_entropy_at_300_k_j_per_k_and_mole_of_atoms": 5.08, "zero_point_energy_mev_per_atom": 186.0}, "vibrations": {"method": "Our sums over the same harmonic r²SCAN+rVV10 modes and Allen–Feldman diffusivities of our DFT code, with the cells pooled. A participation ratio is 1 where all atoms share a mode's energy equally.", "known_error": "They weren't checked against measurements. In four cells of various glasses, VASP's wavenumbers agreed within about 5 cm⁻¹ (root mean square). So small a cell describes the lowest band poorly, and overstates a localised mode's participation ratio.", "columns": ["per cent of the modes", "their mean diffusivity in mm²/s", "per cent of the conductivity at 300 K", "their mean participation ratio at Γ"], "by_wavenumber_per_cm": {"0 to 200": [3.0, 1.919, 19.0, 0.4], "200 to 400": [10.2, 1.088, 31.4, 0.42], "400 to 600": [13.3, 0.863, 24.6, 0.46], "600 to 800": [16.0, 0.681, 15.7, 0.47], "800 to 1000": [12.8, 0.565, 6.4, 0.35], "1000 to 1200": [12.3, 0.342, 2.1, 0.3], "1200 to 1400": [15.5, 0.155, 0.7, 0.24], "1400 to 1600": [9.7, 0.064, 0.1, 0.12], "1600 to 1800": [2.3, 0.016, 0.0, 0.04], "1800 to 2000": [0.1, 0.0, 0.0, 0.02], "2000 to 2200": [0.1, 0.0, 0.0, 0.02], "2600 to 2800": [0.1, 0.0, 0.0, 0.01], "2800 to 3000": [0.7, 0.0, 0.0, 0.01], "3000 to 3200": [2.7, 0.001, 0.0, 0.01], "3200 to 3400": [1.2, 0.0, 0.0, 0.01]}}, "notes_on_the_results": {"remarks": ["2 of the 6 melts ended with crystallites or stacked layers, and are left out."]}, "run_times": ["r²SCAN+rVV10 relaxation, perturbation theory and Allen–Feldman sums in our DFT code, 4 runs (113 to 114 atoms): 376 to 446 s each on 16 vCPUs (AMD EPYC)."]}